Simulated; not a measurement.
{"series": "Capture at the (+1/0) level of defects on a site of As in zinc-blende GaAs", "what_changes": "the atom that is put in", "about": "These values are gathered from the members' own records, and the series may have further members that aren't given here. A pair of members is compared in the methods that have both. The methods disagree on it if two put it in opposite orders, each by more than any stated margin, and it's otherwise too close to tell if one is within that margin. Signs are counted likewise. A percentage is null where the mean size is within the margin. Agreement between methods doesn't show that they're right.", "quantities": [{"quantity": "the level above the valence band, in eV", "methods_and_checks": ["DFT, in supercells of 120 to 224 sites, with the screened hybrid HSE06, r²SCAN with 1/ε∞ of exact exchange (DD-r²SCAN), the middle-range hybrid HISS and plain r²SCAN. Each has its own band edges and its own curves, along the line between the two charges' minima. A small v is a vacancy. HSE06's levels passed their lab check, missing 55 measured ones, mostly in Si, Ge and GaN, by 0.13 eV on average (10% of the gap), while HISS's and r²SCAN's failed it. HSE06's differences within a host missed by 0.14 eV, nearly their own mean size, its only three in oxides were about 0.4 eV too shallow, and no gate oxide or silicon nitride was checked."], "members": [{"member": "v_As", "note": "0 is never the stable charge.", "HSE06": 0.91, "DD-r²SCAN": 0.87, "HISS": 1.15, "r²SCAN": 0.64}, {"member": "O_As", "note": "0 is never the stable charge.", "HSE06": 1.04, "DD-r²SCAN": 0.98, "HISS": 1.25, "r²SCAN": 0.76}, {"member": "F_As", "note": "+1 is never the stable charge. Its own record has further notes. In F_As(0), F has left its site.", "HISS": 0.61, "r²SCAN": 0.09}, {"member": "Cl_As", "note": "+1 is never the stable charge. Its own record has further notes.", "HSE06": 0.9, "DD-r²SCAN": 0.97, "HISS": 1.23, "r²SCAN": 0.73}, {"member": "Ga_As", "note": "Its own record has further notes. It's outside the gap in r²SCAN.", "DD-r²SCAN": 0.09, "r²SCAN": -0.08}]}, {"quantity": "the mean of the two charges' relaxation energies, in eV", "methods_and_checks": ["DFT, in supercells of 120 to 224 sites, with the screened hybrid HSE06, r²SCAN with 1/ε∞ of exact exchange (DD-r²SCAN), the middle-range hybrid HISS and plain r²SCAN. Each has its own band edges and its own curves, along the line between the two charges' minima. A small v is a vacancy. These missed their lab check: 20 in HSE06, mostly in GaN, were too large by 0.17 eV on average (53% of their mean), as an offset and not a factor, though changes within a host were good to 28%."], "members": [{"member": "v_As", "note": "0 is never the stable charge."}, {"member": "O_As", "note": "0 is never the stable charge."}, {"member": "F_As", "note": "+1 is never the stable charge. Its own record has further notes. In F_As(0), F has left its site. HSE06's, DD-r²SCAN's, HISS's and r²SCAN's rest on an extended curve."}, {"member": "Cl_As", "note": "+1 is never the stable charge. Its own record has further notes. HSE06's, DD-r²SCAN's, HISS's and r²SCAN's rest on an extended curve."}, {"member": "Ga_As", "note": "Its own record has further notes. r²SCAN's rests on an extended curve."}]}, {"quantity": "the classical barrier to capturing an electron, in eV, where the level is in the gap and the curves give one under 2.5", "methods_and_checks": ["DFT, in supercells of 120 to 224 sites, with the screened hybrid HSE06, r²SCAN with 1/ε∞ of exact exchange (DD-r²SCAN), the middle-range hybrid HISS and plain r²SCAN. Each has its own band edges and its own curves, along the line between the two charges' minima. A small v is a vacancy. These missed their lab check: half of 16 in HSE06 were 0.12 to 2.3 eV where the measured activation energy is under 0.09, so a high one doesn't show that the real capture is slow."], "members": [{"member": "v_As", "note": "0 is never the stable charge. HISS's and r²SCAN's rest on an extended curve.", "HSE06": 0.0, "DD-r²SCAN": 0.0, "HISS": 0.01, "r²SCAN": 0.01}, {"member": "O_As", "note": "0 is never the stable charge.", "HSE06": 0.0, "DD-r²SCAN": 0.01, "HISS": 0.05, "r²SCAN": 0.01}, {"member": "F_As", "note": "+1 is never the stable charge. Its own record has further notes. In F_As(0), F has left its site.", "HSE06": 0.06, "DD-r²SCAN": 0.06, "r²SCAN": 0.01}, {"member": "Cl_As", "note": "+1 is never the stable charge. Its own record has further notes."}, {"member": "Ga_As", "note": "Its own record has further notes. HSE06's, DD-r²SCAN's and HISS's rest on an extended curve."}]}, {"quantity": "the classical barrier to capturing a hole, in eV, where the level is in the gap and the curves give one under 2.5", "methods_and_checks": ["DFT, in supercells of 120 to 224 sites, with the screened hybrid HSE06, r²SCAN with 1/ε∞ of exact exchange (DD-r²SCAN), the middle-range hybrid HISS and plain r²SCAN. Each has its own band edges and its own curves, along the line between the two charges' minima. A small v is a vacancy. These missed their lab check: half of 16 in HSE06 were 0.12 to 2.3 eV where the measured activation energy is under 0.09, so a high one doesn't show that the real capture is slow."], "members": [{"member": "v_As", "note": "0 is never the stable charge. HISS's rests on an extended curve."}, {"member": "O_As", "note": "0 is never the stable charge. DD-r²SCAN's and r²SCAN's rest on an extended curve."}, {"member": "F_As", "note": "+1 is never the stable charge. Its own record has further notes. In F_As(0), F has left its site. HISS's rests on an extended curve.", "HISS": 0.07}, {"member": "Cl_As", "note": "+1 is never the stable charge. Its own record has further notes. HSE06's, DD-r²SCAN's, HISS's and r²SCAN's rest on an extended curve.", "HSE06": 0.04, "DD-r²SCAN": 0.03, "HISS": 0.02, "r²SCAN": 0.09}, {"member": "Ga_As", "note": "Its own record has further notes.", "HSE06": 0.02, "DD-r²SCAN": 0.02, "HISS": 0.0}]}]}